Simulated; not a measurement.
{"material": "amorphous Sb₂₁Te₅₉S₂₀", "family": "selector and phase-change alloys", "design": {"base": "Te", "second": "S", "second_percent": 20, "third": "Sb", "third_percent": 21, "fourth": null, "fourth_percent": 0}, "nominal_atomic_percent": {"S": 20.0, "Sb": 21.0, "Te": 59.0}, "method": "One cell of this glass, which learned potentials quenched from the melt and DFT then relaxed. One cell's values scatter about the glass's. The melts were cooled under a load, which was chosen to bring six trial glasses near their measured densities. So fast a quench leaves more disorder than a real glass has, and the composition may really crystallise or unmix. VASP then calculated the cells in r²SCAN+rVV10 at one k-point, without spin. A cell counts as relaxed if no force is over 0.15 eV/Å. A learned potential proposes how the ions follow a strain or a field, and directions in which it slides are pinned. That can leave one cell's modulus a fifth too high. The moduli are Voigt's averages, an upper bound. Neighbours are counted within 0.4 Å of the sum of their covalent radii but not across four-membered rings, and their means are over the atoms. The mean bond length averages each kind of bond's median. The formation energy is from the elements' crystals and molecules, whose runs had their own cutoff and k-meshes, with no correction. The electrons' responses are plain r²SCAN's. The spectrum is of independent electrons on a finer mesh, with the empty bands raised by HSE06's shift. Tauc's line is fitted where α is 100,000 to 400,000 per cm. The index is at 1550 nm, from that spectrum alone. The index leaves out the defects' absorption, below the Tauc gap or under 0.25 eV in r²SCAN. A nearly gapless cell's index can be a fifth from the others'.", "check_against_measurements": {"summary": "Against measurements on chalcogenide films and glasses, this method's mean error, and its root-mean-square error in a change, were: density 3% low and 4% (32 cases, and 1 with no value); Young's modulus 14% low and 20% (32 cases); index 7% high and 11% (18 cases); dielectric constant κ 4% high and 24% (8 cases, and 2 with no value); Tauc gap 22% low and 29% (27 cases). Over amorphous materials of all sorts, they were 1% high and 2% for 50 bond lengths, and 1% high and 13% for 53 coordination numbers. Between like materials the Tauc gap did no better than predicting no change. There were too few cases to judge dielectric constant κ. No formation energy or thermal conductivity was compared.", "properties": {"density": {"bar": "met", "least_change_taken_as_resolved": "10%"}, "Young's modulus": {"bar": "missed, with an error in a change of 20%, against a bar of 13% and 44% for predicting no change", "least_change_taken_as_resolved": "22%"}, "refractive index": {"bar": "missed, with an error in a change of 11%, against a bar of 3.5% and 22% for predicting no change", "least_change_taken_as_resolved": "13%"}, "mean bond length": {"bar": "missed, with an error in a change of 2.7% among films, against a bar of 2% and 22% for predicting no change", "least_change_taken_as_resolved": "4%"}, "mean coordination number": {"bar": "missed, with an error in a change of 13% (15% among films), against a bar of 10% and 69% for predicting no change", "least_change_taken_as_resolved": "17%"}}, "failed": {"Tauc gap, between like materials": "an error in a change of 29%, against a bar of 9% and 24% for predicting no change"}}, "atoms_in_the_cell": {"S": 20, "Sb": 20, "Te": 58}, "density_g_per_cm3": 5.329, "youngs_modulus_gpa": 18.986, "mean_coordination": 2.286, "mean_bond_length_angstrom": 2.724, "formation_energy_ev_per_atom": -0.007, "bulk_modulus_gpa": 18.838, "shear_modulus_gpa": 7.127, "failures": [], "structure_from_the_learned_potential": {"cubic_cell_side_angstrom": 14.652, "positions_angstrom": {"S": [[6.086, 3.972, 11.247], [8.728, 5.084, 12.999], [13.552, 4.979, 6.579], [9.309, 2.654, 0.998], [11.67, 12.645, 9.83], [7.22, 0.591, 7.358], [4.622, 0.995, 10.043], [9.585, 0.995, 4.237], [6.396, 12.264, 1.361], [5.26, 6.372, 13.679], [9.504, 13.711, 1.002], [1.638, 6.085, 0.208], [9.675, 7.586, 3.224], [7.299, 5.197, 1.67], [2.512, 7.465, 11.793], [5.548, 13.391, 4.831], [6.71, 0.837, 13.024], [7.002, 9.022, 1.706], [0.523, 6.308, 3.696], [10.094, 13.174, 6.896]], "Sb": [[8.249, 2.982, 3.275], [7.844, 13.659, 2.839], [11.051, 0.699, 2.195], [1.273, 4.839, 5.822], [7.162, 7.107, 3.239], [6.904, 1.722, 10.726], [3.122, 5.389, 12.964], [10.628, 11.137, 8.151], [10.073, 14.43, 9.066], [5.43, 13.97, 8.456], [13.776, 4.989, 1.453], [1.201, 8.288, 13.833], [6.533, 4.268, 13.774], [9.853, 5.063, 0.547], [13.046, 6.782, 4.923], [8.152, 13.436, 12.862], [9.436, 9.573, 1.805], [4.497, 0.89, 4.194], [4.648, 11.76, 3.104], [12.746, 14.327, 12.228]], "Te": [[6.227, 1.415, 1.968], [6.179, 10.014, 12.738], [9.799, 3.778, 10.0], [14.448, 8.684, 6.933], [13.524, 13.957, 5.356], [0.739, 10.149, 1.91], [12.712, 1.282, 8.516], [10.984, 7.412, 9.134], [7.477, 8.574, 8.787], [3.839, 3.624, 1.497], [5.234, 6.526, 6.612], [3.525, 10.532, 5.964], [12.93, 2.053, 4.534], [3.538, 4.045, 9.337], [7.572, 12.779, 10.056], [3.503, 9.593, 0.573], [9.319, 11.264, 4.174], [12.618, 10.543, 6.121], [10.722, 3.052, 7.481], [7.071, 10.916, 7.362], [13.444, 0.786, 0.027], [5.4, 8.371, 10.605], [6.803, 9.998, 4.744], [2.114, 8.457, 4.74], [13.12, 7.288, 11.93], [0.763, 11.671, 8.572], [14.497, 12.716, 0.73], [3.898, 7.647, 2.594], [10.146, 10.736, 11.771], [6.051, 2.442, 6.147], [10.127, 0.713, 12.312], [0.949, 2.62, 4.03], [1.572, 12.535, 5.224], [13.021, 2.392, 11.052], [13.917, 9.633, 10.43], [11.628, 4.595, 3.399], [1.211, 3.015, 8.281], [3.16, 11.509, 11.945], [12.754, 9.28, 2.743], [13.4, 5.999, 9.466], [8.658, 8.783, 13.014], [0.08, 11.281, 12.538], [12.013, 12.844, 3.314], [3.188, 6.679, 8.49], [4.383, 4.797, 4.577], [4.203, 13.989, 14.397], [1.361, 14.194, 9.42], [1.854, 0.506, 6.774], [12.094, 11.604, 13.856], [10.271, 7.649, 6.505], [12.618, 7.472, 0.661], [2.548, 1.065, 12.973], [8.67, 5.275, 6.191], [3.194, 10.444, 9.377], [7.536, 4.957, 8.727], [12.326, 4.341, 13.703], [1.584, 2.292, 0.588], [2.742, 13.749, 2.145]]}}, "structure_relaxed_by_dft": {"cubic_cell_side_angstrom": 14.835, "positions_angstrom": {"S": [[6.225, 3.929, 11.278], [8.831, 5.116, 13.228], [13.837, 5.174, 6.723], [9.001, 2.68, 1.105], [11.815, 12.868, 9.964], [7.284, 0.475, 7.32], [4.799, 0.924, 10.098], [9.299, 1.145, 4.286], [6.634, 12.365, 1.132], [5.246, 6.297, 13.669], [9.76, 14.116, 1.015], [1.797, 5.907, 0.305], [9.837, 7.855, 2.65], [7.298, 5.372, 1.629], [2.307, 7.421, 12.031], [5.72, 13.416, 4.672], [6.85, 0.81, 13.112], [6.932, 9.148, 1.612], [0.439, 6.472, 3.771], [10.239, 13.317, 6.961]], "Sb": [[7.763, 2.977, 3.477], [7.905, 13.811, 2.665], [10.817, 1.236, 2.284], [1.35, 4.995, 5.889], [7.377, 7.316, 3.169], [7.069, 1.652, 10.788], [3.068, 5.323, 13.059], [10.839, 11.305, 8.231], [10.246, 14.634, 9.12], [5.595, 14.04, 8.566], [13.913, 5.092, 1.772], [1.308, 8.181, 14.202], [6.595, 4.234, 13.739], [9.732, 5.069, 0.713], [13.214, 6.993, 5.122], [8.352, 13.658, 13.057], [9.269, 9.861, 1.34], [4.335, 0.566, 4.221], [4.926, 11.666, 2.96], [12.997, 14.78, 12.412]], "Te": [[5.837, 1.422, 1.871], [6.562, 10.046, 12.8], [9.883, 3.818, 10.024], [14.617, 8.956, 6.923], [13.847, 14.281, 5.605], [0.283, 10.703, 2.626], [12.955, 1.347, 8.722], [11.315, 7.585, 9.257], [7.66, 8.522, 8.845], [3.949, 3.551, 1.461], [5.396, 6.533, 6.589], [3.683, 10.74, 5.852], [13.229, 2.132, 4.716], [3.562, 4.165, 9.477], [7.781, 12.919, 10.204], [3.661, 9.452, 0.498], [9.309, 11.557, 4.01], [12.801, 10.858, 6.153], [11.067, 3.156, 7.574], [7.316, 11.009, 7.601], [13.313, 1.292, 0.117], [5.672, 8.392, 10.753], [7.033, 10.226, 4.906], [2.199, 8.682, 4.639], [13.079, 7.42, 11.975], [0.956, 11.746, 8.759], [14.053, 13.224, 1.632], [3.983, 7.671, 2.603], [10.491, 10.947, 12.013], [5.957, 2.246, 6.104], [10.308, 0.741, 12.324], [1.013, 2.734, 4.107], [1.709, 12.757, 5.319], [13.277, 2.596, 11.212], [14.266, 9.866, 10.833], [11.689, 4.71, 3.532], [1.233, 3.106, 8.333], [3.428, 11.658, 12.062], [12.779, 9.304, 2.723], [13.707, 6.131, 9.571], [9.053, 8.782, 13.201], [0.273, 11.288, 12.983], [12.082, 13.412, 3.559], [3.388, 6.733, 8.513], [4.453, 4.761, 4.627], [3.978, 13.736, 14.414], [1.498, 14.305, 9.54], [1.904, 0.566, 6.935], [12.198, 11.853, 14.055], [10.339, 7.75, 6.616], [12.837, 7.469, 0.563], [2.417, 0.879, 13.2], [8.969, 5.303, 6.228], [3.362, 10.463, 9.51], [7.635, 4.892, 8.638], [12.435, 3.925, 14.233], [1.62, 2.138, 0.672], [2.757, 13.493, 2.156]]}}, "run_times": ["melt and quench on a learned NEP in LAMMPS, and an anneal on PET-MAD-S 1.6, 6 runs (98 to 102 atoms): 613 to 1,032 s each on 4 vCPUs (AMD EPYC, Intel Xeon).", "r²SCAN+rVV10 relaxation in VASP, 6 runs (98 to 102 atoms): 1,502 to 3,619 s each on 16 vCPUs (AMD EPYC, Intel Xeon).", "r²SCAN response to a field in VASP (98 atoms): 8,765 s on 16 vCPUs (AMD EPYC).", "r²SCAN+rVV10 force constants in VASP (98 atoms): 750 s on 16 vCPUs (Intel Xeon).", "r²SCAN+rVV10 elastic constants in VASP, 6 runs (98 to 102 atoms): 1,084 to 1,585 s each on 16 vCPUs (AMD EPYC, Intel Xeon).", "HSE06 levels in VASP, 4 runs (98 to 102 atoms): 189 to 234 s each on 16 vCPUs (AMD EPYC, Intel Xeon).", "r²SCAN optical spectrum in VASP, 4 runs (98 to 102 atoms): 574 to 1,151 s each on 16 vCPUs (AMD EPYC).", "r²SCAN response to a field in VASP, with no result, 3 runs: 100 to 7,718 s each on 16 vCPUs (AMD EPYC, Intel Xeon)."]}